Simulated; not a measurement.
{"material": "amorphous Y₉₁Al₉ oxide", "family": "amorphous high-κ oxides", "design": {"base": "Y", "second": "Al", "second_percent": 9, "third": null, "third_percent": 0, "fourth": null, "fourth_percent": 0, "nitrogen": 0}, "nominal_atomic_percent": {"Al": 3.6, "O": 60.0, "Y": 36.4}, "method": "One cell of this glass, which learned potentials quenched from the melt and DFT then relaxed. One cell's values scatter about the glass's. Springs kept the hot anions from pairing. So fast a quench leaves more disorder than a real glass has, and the composition may really crystallise or unmix. VASP then calculated the cells in r²SCAN+rVV10 at one k-point, without spin. A cell counts as relaxed if no force is over 0.15 eV/Å. A learned potential proposes how the ions follow a strain or a field, and directions in which it slides are pinned. That can leave one cell's modulus a fifth too high. The moduli are Voigt's averages, an upper bound. Neighbours are counted within 1.32 times the cation's usual distance to its three nearest anions, and their means are over the cations. The mean bond length averages each kind of bond's median. The formation energy is from the elements' crystals and molecules, whose runs had their own cutoff and k-meshes, with no correction. The electrons' responses are plain r²SCAN's. The spectrum is of independent electrons on a finer mesh, with the empty bands raised by HSE06's shift. Tauc's line is fitted where α is 30,000 to 200,000 per cm, and no gap is given where it ends well below the cells' lowest transitions. The index is at 633 nm, from ε∞ in a finite field, with that spectrum's dispersion.", "check_against_measurements": {"summary": "Against measurements on dense films and bulk glasses of oxides and oxynitrides, this method's mean error, and its root-mean-square error in a change, were: density 1% low and 5% (45 cases); Young's modulus 18% low and 21% (29 cases); index 1% high and 3% (34 cases); dielectric constant κ 3% low and 37% (76 cases); Tauc gap 13% low and 23% (31 cases, and 1 with no value). Over amorphous materials of all sorts, they were 1% high and 2% for 50 bond lengths, and 1% high and 13% for 53 coordination numbers. No formation energy or thermal conductivity was compared.", "properties": {"density": {"bar": "met", "least_change_taken_as_resolved": "12%"}, "Young's modulus": {"bar": "missed, with an error in a change of 21% (23% among films), against a bar of 11% and 64% for predicting no change", "least_change_taken_as_resolved": "26%"}, "refractive index": {"bar": "missed, with an error in a change of 4.1% among films, against a bar of 3.5% and 19% for predicting no change", "least_change_taken_as_resolved": "7%"}, "dielectric constant κ": {"bar": "missed, with an error in a change of 37% (45% among films), against a bar of 15% and 90% for predicting no change", "least_change_taken_as_resolved": "57%"}, "Tauc gap": {"bar": "missed, with an error in a change of 23%, against a bar of 9% and 39% for predicting no change", "least_change_taken_as_resolved": "26%"}, "mean bond length": {"bar": "missed, with an error in a change of 2.7% among films, against a bar of 2% and 22% for predicting no change", "least_change_taken_as_resolved": "4%"}, "mean coordination number": {"bar": "missed, with an error in a change of 13% (15% among films), against a bar of 10% and 69% for predicting no change", "least_change_taken_as_resolved": "17%"}}}, "atoms_in_the_cell": {"Al": 4, "O": 60, "Y": 36}, "density_g_per_cm3": 4.906, "youngs_modulus_gpa": 112.934, "mean_coordination": 5.75, "mean_bond_length_angstrom": 2.24, "formation_energy_ev_per_atom": -3.76, "static_dielectric_constant": 16.621, "refractive_index": 1.954, "tauc_gap_ev": 5.195, "bulk_modulus_gpa": 103.549, "shear_modulus_gpa": 42.836, "electronic_dielectric_constant": 3.713, "hse06_gap_between_levels_at_gamma_ev": 4.933, "failures": [], "structure_from_the_learned_potential": {"cubic_cell_side_angstrom": 11.315, "positions_angstrom": {"Al": [[5.523, 8.243, 2.65], [5.714, 4.037, 10.113], [3.936, 0.668, 3.08], [4.229, 3.063, 1.198]], "O": [[1.976, 4.564, 4.752], [1.714, 9.56, 4.738], [8.93, 4.157, 0.753], [1.547, 4.695, 7.805], [7.544, 2.13, 6.85], [1.402, 7.71, 8.968], [7.332, 3.121, 3.691], [9.494, 2.064, 10.001], [4.139, 4.187, 9.354], [2.426, 1.231, 3.741], [6.621, 10.796, 9.695], [1.776, 7.046, 3.274], [5.163, 11.237, 4.077], [10.934, 11.225, 5.045], [3.896, 6.224, 6.938], [7.263, 5.047, 6.99], [7.572, 8.072, 10.162], [10.014, 7.831, 4.533], [6.6, 5.537, 9.885], [7.022, 10.779, 6.851], [0.944, 7.32, 6.239], [6.718, 2.699, 9.537], [5.002, 6.632, 1.964], [0.605, 10.576, 1.805], [1.738, 8.193, 0.773], [3.632, 1.928, 11.293], [9.309, 9.669, 1.702], [1.045, 1.936, 9.875], [9.697, 10.507, 7.422], [5.721, 9.161, 1.094], [8.245, 11.169, 4.168], [11.29, 4.913, 2.663], [10.893, 2.651, 4.358], [9.887, 4.966, 9.333], [4.829, 2.048, 2.487], [6.737, 0.545, 0.872], [0.394, 2.314, 1.324], [5.725, 3.848, 0.598], [10.281, 5.18, 6.234], [1.19, 10.571, 10.287], [1.138, 10.498, 7.485], [9.6, 7.758, 7.447], [10.292, 7.176, 0.73], [3.448, 10.972, 1.67], [6.876, 7.965, 6.787], [9.608, 10.173, 10.136], [1.284, 5.102, 10.753], [3.044, 4.188, 1.902], [8.934, 1.614, 2.046], [10.203, 2.054, 7.422], [6.923, 8.314, 3.7], [2.035, 2.152, 6.835], [7.48, 6.645, 1.274], [3.956, 0.268, 9.159], [4.364, 7.478, 9.549], [4.789, 2.64, 6.948], [4.203, 8.374, 3.838], [3.998, 9.481, 6.798], [5.147, 4.887, 4.418], [8.459, 5.622, 3.727]], "Y": [[8.102, 9.322, 8.285], [11.098, 3.466, 10.794], [11.193, 6.358, 8.012], [1.377, 3.095, 3.109], [0.195, 6.145, 4.54], [6.387, 3.532, 5.672], [4.902, 11.258, 11.229], [8.713, 6.114, 10.862], [8.953, 0.638, 6.057], [2.697, 5.981, 9.312], [1.669, 0.756, 0.499], [8.47, 6.602, 5.852], [2.948, 8.01, 5.713], [5.927, 9.607, 5.401], [2.956, 2.24, 8.958], [2.603, 9.595, 8.762], [10.881, 0.33, 8.952], [11.005, 9.198, 6.119], [8.611, 3.403, 8.288], [10.166, 0.039, 2.955], [6.638, 5.057, 2.581], [3.277, 4.187, 6.449], [1.744, 0.256, 5.628], [11.164, 9.235, 0.171], [5.732, 7.282, 11.206], [8.839, 7.73, 2.667], [7.958, 2.266, 0.131], [7.827, 9.981, 0.095], [5.772, 6.554, 7.958], [0.926, 6.264, 1.187], [2.244, 9.223, 2.618], [5.989, 0.933, 8.063], [9.48, 3.62, 2.941], [0.209, 3.322, 6.398], [3.524, 5.751, 3.327], [6.895, 1.053, 3.029]]}}, "structure_relaxed_by_dft": {"cubic_cell_side_angstrom": 11.305, "positions_angstrom": {"Al": [[5.514, 8.234, 2.649], [5.709, 4.035, 10.106], [3.93, 0.676, 3.076], [4.221, 3.074, 1.195]], "O": [[1.964, 4.573, 4.749], [1.716, 9.552, 4.746], [8.931, 4.146, 0.734], [1.544, 4.69, 7.798], [7.538, 2.127, 6.839], [1.394, 7.707, 8.952], [7.328, 3.121, 3.669], [9.48, 2.054, 9.985], [4.138, 4.191, 9.345], [2.408, 1.228, 3.72], [6.622, 10.787, 9.682], [1.764, 7.053, 3.282], [5.152, 11.229, 4.077], [10.926, 11.215, 5.046], [3.885, 6.215, 6.941], [7.252, 5.042, 6.984], [7.566, 8.062, 10.157], [9.998, 7.837, 4.538], [6.608, 5.526, 9.871], [7.02, 10.771, 6.837], [0.936, 7.304, 6.232], [6.698, 2.691, 9.528], [4.999, 6.624, 1.969], [0.609, 10.559, 1.804], [1.764, 8.182, 0.768], [3.623, 1.936, 11.286], [9.31, 9.654, 1.697], [1.036, 1.93, 9.871], [9.687, 10.498, 7.421], [5.717, 9.148, 1.092], [8.243, 11.16, 4.156], [11.285, 4.911, 2.654], [10.878, 2.651, 4.353], [9.879, 4.949, 9.322], [4.821, 2.058, 2.485], [6.724, 0.542, 0.867], [0.385, 2.312, 1.329], [5.712, 3.865, 0.6], [10.272, 5.176, 6.239], [1.2, 10.559, 10.283], [1.141, 10.497, 7.48], [9.586, 7.75, 7.451], [10.299, 7.161, 0.717], [3.452, 10.964, 1.67], [6.869, 7.96, 6.779], [9.605, 10.164, 10.133], [1.27, 5.103, 10.723], [3.037, 4.201, 1.899], [8.923, 1.605, 2.031], [10.194, 2.056, 7.417], [6.916, 8.292, 3.697], [2.043, 2.16, 6.822], [7.48, 6.63, 1.272], [3.949, 0.275, 9.15], [4.36, 7.476, 9.542], [4.797, 2.643, 6.941], [4.195, 8.355, 3.838], [4.006, 9.464, 6.804], [5.138, 4.877, 4.423], [8.46, 5.615, 3.73]], "Y": [[8.087, 9.319, 8.284], [11.077, 3.463, 10.782], [11.177, 6.349, 8.015], [1.373, 3.104, 3.105], [0.178, 6.143, 4.53], [6.393, 3.525, 5.662], [4.9, 11.233, 11.213], [8.713, 6.112, 10.844], [8.952, 0.636, 6.048], [2.699, 5.98, 9.291], [1.67, 0.755, 0.511], [8.459, 6.606, 5.852], [2.938, 7.998, 5.72], [5.917, 9.592, 5.402], [2.949, 2.247, 8.965], [2.606, 9.59, 8.767], [10.874, 0.332, 8.943], [10.999, 9.189, 6.124], [8.593, 3.401, 8.285], [10.164, 0.043, 2.953], [6.628, 5.05, 2.586], [3.278, 4.172, 6.437], [1.741, 0.261, 5.625], [11.161, 9.221, 0.168], [5.729, 7.26, 11.199], [8.835, 7.718, 2.664], [7.948, 2.258, 0.125], [7.822, 9.968, 0.1], [5.767, 6.549, 7.954], [0.948, 6.254, 1.183], [2.25, 9.222, 2.623], [5.977, 0.924, 8.051], [9.474, 3.613, 2.919], [0.208, 3.323, 6.392], [3.519, 5.76, 3.338], [6.889, 1.049, 3.022]]}}, "run_times": ["melt and quench on the learned potential PET-MAD-S 1.6 (with VASP's single points, to correct its pressure), 6 runs (100 atoms): 5,795 to 10,186 s each on 4 vCPUs (AMD EPYC).", "r²SCAN+rVV10 relaxation in VASP, 6 runs (100 atoms): 400 to 1,085 s each on 16 vCPUs (AMD EPYC).", "r²SCAN response to a field in VASP, 4 runs (100 atoms): 1,410 to 2,270 s each on 16 vCPUs (AMD EPYC, Intel Xeon).", "r²SCAN+rVV10 force constants in VASP, 4 runs (100 atoms): 630 to 756 s each on 16 vCPUs (AMD EPYC, Intel Xeon).", "r²SCAN+rVV10 elastic constants in VASP, 6 runs (100 atoms): 788 to 1,723 s each on 16 vCPUs (AMD EPYC, Intel Xeon).", "HSE06 levels in VASP, 4 runs (100 atoms): 346 to 524 s each on 16 vCPUs (AMD EPYC).", "r²SCAN optical spectrum in VASP, 4 runs (100 atoms): 861 to 1,380 s each on 16 vCPUs (AMD EPYC, Intel Xeon)."]}